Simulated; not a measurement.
{"what": "Modifying a surface, as before an etch: added HCl, on Ge(110), with one H on each top Ge atom", "coverage": "3 HCl molecules in the cell, which is 2.2 per nm², or 1/2 for each (1×1) cell of the unreconstructed face", "series": "The coverage changes, through 1, 2, 3, 4 and 6 in the cell.", "method": "Plane-wave PAW DFT in our DFT code, with a smooth cutoff centred on 570 eV, a Γ-centred 3×3 mesh, a dipole correction, and Gaussian smearing of 0.02 eV, extrapolated to zero. Slabs and gases were relaxed in r²SCAN+rVV10. RPBE, rev-vdW-DF2 and HSE06 are single points on the r²SCAN+rVV10 structures and lattice, and of those only rev-vdW-DF2 has dispersion. The cell keeps the untreated lattice, so a modified layer can be strained. Energies have no zero-point, thermal or spin–orbit terms, and none is a barrier. Each slab's energy had a search for lower electronic states, spin-polarised ones included (a lighter one in HSE06). Each gas is the lowest of a few shapes, in each functional's own lowest spin, which needn't be the measured ground state.", "starting_surface": "Ge₆₀H₂₄, over 135.8 Å². The slab was cut from the bulk crystal, with 5 atomic layers and an H-capped back. The lowest layer and its H are held.", "search": "Basin hopping with short anneals, on the learned potentials PET-MAD-XS and PET-MAD-S (1.6), which have no spin, tried 6,905 structures, with the added atoms on the surface, in its bonds and beneath it. From the lowest, 200 more were tried on another learned potential. In at least one round the lowest there didn't count, as part of its layer had come off or stood too high. The lowest structures on like materials and with other added elements were also tried here, first on a learned potential. The surface's own atoms could move, but none was added or lost. A structure didn't count if a molecule had come off (but for a hydride that hydrogen bonds hold), if two like added atoms had bonded, if one lay among the held atoms, or if it stood over 6 Å above the starting top. DFT calculated 20 of them and relaxed 16, with PET-MAD-S choosing the optimiser's steps. The lowest in this cell needn't be the real surface's form, nor one that it can reach.", "known_errors": "This kind's check against measurements passed for structures, and missed for energies and levels. In r²SCAN+rVV10, 25 bond lengths of adatoms on metals, Si and Ge were off by a mean 1.3% (0.03 Å), and the commonest site was right in all 30 layers, though for I on Ni(100) the lowest structure was a rebuilt one, and not the measured overlayer. It overbound H, O, Cl and I on metals by a mean 12% of the bond to the free atom (0.41 eV in 14 cases, against a mark of 8%), and by 28% in the four with a halogen. On those 14, rev-vdW-DF2 erred by 12% and RPBE by 5%. They take the lowest calculated coverage, which can be below the measured one. In r²SCAN+rVV10, eight changes of a work function, ionisation energy or electron affinity were off by a mean 38% (0.51 eV, against a mark of 25%), and 11 of 12 measured signs were right. The largest error was 87% (2.6 eV), for O on diamond, where the search found a rebuilt layer that the real surface needn't have. No binding energy was checked on a semiconductor. Against nine measured enthalpies of reactions among main-group gases, the bare electronic energies were off by a mean 2% (0.16 eV) in r²SCAN+rVV10, 8% in RPBE, 5% in rev-vdW-DF2 and 2% in HSE06. Against four of tungsten's fluorides, which also lack spin–orbit coupling, r²SCAN+rVV10 overbound by a mean 7% (0.9 eV). Removal energies haven't been checked against measurements, and aren't etch rates. They can jump by several eV between coverages, with how well the hole heals. Of about 1,600 whose remaining atoms another calculation also reached, a fifth were over 10% lower with the rest in its lowest known form. RPBE's removal energies can be far below the others'. In one test each on Si, TiN and HfO₂, relaxing the slabs in RPBE at its own volume raised them by 1, 5 and 19% (up to 0.65 eV), which closed under a fifth of that difference. A second search, twice as hard and from another seed, ended over 0.05 eV a cell above or below the first in 3 of 78 plain overlayers, and in 33 of 76 rebuilt layers. Those 33 differed by a median 3% of the mean reaction energy (0.04 eV), and four by over 10%. On the same structures and one k-point, VASP differed from our DFT code by a mean 0.7% in both 173 reaction energies (0.01 eV) and 100 removal energies (0.03 eV). Lower structures can still have been missed. A rebuilt layer's shift of levels depends on the structure that its search ended in, which all the methods share. In 76 such layers a second search moved it by a mean 22% (0.24 eV) in r²SCAN+rVV10, and by up to 2 eV, with a change of sign. It moved 78 plain overlayers' shifts by a mean 4%, and seven of those by 0.05 to 0.5 eV.", "lowest_structure_in_r²SCAN+rVV10": "Back bonds broken in the cell: 3. Added atoms that lie beneath a neighbour: 0. Atoms other than H, N, O, S and halogens that lie over 1.2 Å from the starting places that they best match: 2 Ge (up to 5.0 Å; 2 lifted by over 1.5 Å, and at most 3.9). Still whole: 0 of the 3 HCl.", "reaction_energies_eV (negative is downhill)": [{"reaction": "HCl(g) → HCl(surface, split or whole)", "mean_from_the_starting_surface": {"r²SCAN+rVV10": -0.34, "RPBE": -0.03, "rev-vdW-DF2": -0.32, "HSE06": -0.14}, "methods_on_its_sign": "too near zero to tell", "mean_from_2_to_3_in_the_cell": {"r²SCAN+rVV10": -0.42, "RPBE": -0.26, "rev-vdW-DF2": -0.41, "HSE06": -0.28}}], "taking_off_an_atom": {"about": "The energy to take one atom of the surface into the gas, alone or with ligands from within 5 Å. PET-MAD-S ranked up to 12 unlike atoms that have enough within that reach, mostly with only their own and the nearest others, and DFT relaxed what the easiest of those left behind. That had no further search, so each value is an upper bound on its reaction's energy in this cell. A lone atom was taken from a modified site. Bonds and moves are net changes, since a like atom can drop into the hole. Only these products were tried.", "from_this_surface": [{"leaves_as": "GeH₃(g)", "its_unpaired_electrons_in_r²SCAN+rVV10": 1, "energy_eV": {"r²SCAN+rVV10": 2.53, "RPBE": 2.1, "rev-vdW-DF2": 2.45, "HSE06": 2.45}, "methods_on_the_sign": "they agree", "bonds_cut": {"Ge–Ge": 1, "Ge–H": 2}, "net_bonds_gained_by_the_rest": {"Ge–H": 1}, "its_ligands": "It had 3 of its 3 ligands, but by the net change it left 1 of those behind, and took 1 from other atoms.", "atoms_tried": 11, "largest_move_of_the_rest_Å": 2.1}, {"leaves_as": "GeCl₂(g)", "its_unpaired_electrons_in_r²SCAN+rVV10": 0, "energy_eV": {"r²SCAN+rVV10": 3.74, "RPBE": 1.69, "rev-vdW-DF2": 2.77, "HSE06": 3.14}, "methods_on_the_sign": "they agree", "bonds_cut": {"Ge–Ge": 3, "Ge–Cl": 1}, "net_bonds_gained_by_the_rest": {"Ge–Ge": 2}, "its_ligands": "It had 1 of its 2 ligands, and took 1 from other atoms.", "atoms_tried": 9, "largest_move_of_the_rest_Å": 1.28, "doubts": ["Some of these results are doubtful; see the notes after them."], "notes_on_the_results": {"doubts": ["It has little or no gap in r²SCAN+rVV10, and the mesh was chosen for a slab with one."]}}], "from_the_starting_surface": [{"leaves_as": "GeH(g)", "its_unpaired_electrons_in_r²SCAN+rVV10": 1, "energy_eV": {"r²SCAN+rVV10": 5.27, "RPBE": 4.0, "rev-vdW-DF2": 4.51, "HSE06": 5.09}, "methods_on_the_sign": "they agree", "bonds_cut": {"Ge–Ge": 3}, "net_bonds_gained_by_the_rest": {"Ge–Ge": 2}, "its_ligands": "It had 1 of its 1 ligand already.", "atoms_tried": 2, "largest_move_of_the_rest_Å": 1.29, "doubts": ["Some of these results are doubtful; see the notes after them."], "notes_on_the_results": {"doubts": ["It has little or no gap in r²SCAN+rVV10, and the mesh was chosen for a slab with one."]}}]}, "the_modified_layer": {"about": "All in r²SCAN+rVV10, as means over each group. For the surface's own atoms, two numbers are the values before and after the modification. Bonds are judged by distance. A back bond joins two of the starting surface's atoms, other than H and terminal groups, and counts as broken once it's 25% longer or another atom has gone into it. ICOHP (more negative for a stronger covalent bond, and not a bond energy) and the bond order ICOBI come from our DFT code's own, still provisional projection, and compare only between bonds of the same elements. Bader's charges are left out where their basins are in doubt. Löwdin's depend on the projection, and show only trends.", "added_atoms": [{"atoms": "3 Cl, bonded to 1 Ge", "height_over_those_Å": 1.78, "Bader_charge_e": -0.58, "Löwdin_charge_e": -0.27, "Cl–Ge": {"length_Å": 2.203, "ICOHP_eV": -5.8, "ICOBI": 0.83}}, {"atoms": "3 H, bonded to 1 Ge", "height_over_those_Å": 1.17, "Bader_charge_e": -0.31, "Löwdin_charge_e": -0.03, "H–Ge": {"length_Å": 1.533, "ICOHP_eV": -6.02, "ICOBI": 0.93}}], "lowest_and_highest_added_atom_over_the_starting_top_Å": [-2.04, 3.65], "mean_distance_to_the_nearest_like_added_atom_Å": {"H": 4.02, "Cl": 5.0}, "the_surface's_atoms": [{"atoms": "3 Ge, bonded to 1 Cl of the added atoms", "rise_Å": -0.08, "Bader_charge_e": [0.31, 0.44], "change_of_Löwdin_charge_e": 0.21, "back_bonds_an_atom": {"before": 3.0, "kept": 3.0}, "kept_back_bonds": {"to": "Ge", "length_Å": [2.433, 2.433], "ICOHP_eV": [-5.32, -5.31], "ICOBI": [0.921, 0.879]}}, {"atoms": "2 Ge, bonded to 1 H of the added atoms", "rise_Å": -0.04, "Bader_charge_e": [0.0, 0.31], "change_of_Löwdin_charge_e": 0.07, "back_bonds_an_atom": {"before": 4.0, "kept": 3.0, "broken": 1.0}, "kept_back_bonds": {"to": "Ge", "length_Å": [2.447, 2.434], "ICOHP_eV": [-5.26, -5.33], "ICOBI": [0.892, 0.906]}}, {"atoms": "1 lifted Ge, bonded to 1 H of the added atoms", "rise_Å": 3.91, "Bader_charge_e": [0.31, 1.0], "change_of_Löwdin_charge_e": 0.21, "back_bonds_an_atom": {"before": 3.0, "kept": 1.0, "broken": 2.0}, "kept_back_bonds": {"to": "Ge", "length_Å": [2.432, 2.408], "ICOHP_eV": [-5.32, -5.4], "ICOBI": [0.921, 0.96]}}], "broken_back_bonds_in_the_cell": 3}, "levels_eV": {"about": "The edges are the highest filled and lowest empty levels on the mesh, from the vacuum over the top face. The whole slab's are often states of its untreated back, so the upper half's take only levels with a third or more of their weight above about the starting slab's middle, and can jump by 1 eV or more as a level crosses that share. They are a thin slab's, which may be surface states, and aren't the bulk's ionisation energy or electron affinity.", "edges": {"r²SCAN+rVV10": {"before": {"whole_slab": [-4.43, -3.41], "upper_half": [-4.43, -3.41]}, "after": {"whole_slab": [-5.03, -3.9], "upper_half": [-5.03, -3.9]}}, "HSE06": {"before": {"whole_slab": [-4.59, -3.19], "upper_half": [-4.59, -3.19]}, "after": {"whole_slab": [-5.23, -3.71], "upper_half": [-5.23, -3.71]}}}, "rise_of_the_vacuum_level_over_the_held_atoms'_potential": {"r²SCAN+rVV10": 0.57, "RPBE": 0.55, "rev-vdW-DF2": 0.54, "HSE06": 0.6}}, "other_structures": {"others_that_r²SCAN+rVV10_relaxed_to_within_0.01_to_0.2_eV_a_cell": 4}, "structure": {"about": "Relaxed in r²SCAN+rVV10, in Cartesian Å, and without its 48 deepest atoms.", "cell": [[12.0, 0.0, 0.0], [0.0, 11.313, 0.0], [0.0, 0.0, 30.0]], "added": ["H 10.53 1.74 16.10", "Cl 2.04 0.24 12.92", "Cl 8.08 9.74 12.87", "Cl 9.96 5.79 12.86", "H 8.05 3.41 10.45", "H 9.93 0.90 10.40"], "others": ["H 10.72 4.12 15.41", "H 0.68 2.61 15.21", "Ge 11.17 2.70 15.10", "Ge 10.52 2.08 12.86", "H 10.59 0.56 12.69", "H 9.12 2.56 12.50", "H 11.94 9.35 12.50", "H 2.03 6.23 12.48", "H 4.04 9.34 12.47", "H 6.03 6.17 12.45", "H 4.02 3.70 12.45", "H 5.45 0.19 12.40", "H 0.87 4.17 12.26", "H 7.23 1.80 11.73", "Ge 0.18 3.08 11.41", "Ge 5.88 1.20 11.33", "Ge 0.02 8.49 11.23", "Ge 2.01 7.09 11.22", "Ge 4.01 8.47 11.21", "Ge 5.98 7.06 11.20", "Ge 4.09 2.82 11.19", "Ge 2.03 1.52 11.12", "Ge 7.98 8.43 11.11", "Ge 10.03 7.11 11.10", "Ge 11.99 4.22 9.25", "Ge 1.99 5.65 9.24", "Ge 11.99 9.91 9.24", "Ge 5.99 11.31 9.23", "Ge 4.00 9.89 9.23", "Ge 4.01 4.25 9.22", "Ge 2.00 11.31 9.22", "Ge 6.01 5.66 9.20", "Ge 8.01 4.27 9.18", "Ge 9.98 11.29 9.17", "Ge 7.98 9.90 9.17", "Ge 10.01 5.65 9.16"]}, "beyond_DFT": {"method": "The RPA is exact exchange and the random-phase approximation's correlation on PBEsol's orbitals, in our DFT code, as single points without spin on the r²SCAN+rVV10 structures, and rSE adds renormalised single excitations. The slabs have one shifted k-point, or 2×2 where that needed a large correction, and 10 Å or more of vacuum, and the response a cutoff of 200 eV, with our DFT code's own corrections for the mesh and that cutoff. A 2×2 mesh moved three such energies by at most 2%, and six with large corrections by 1 to 22% (about 0.02 eV at most). 400 eV moved three on Si(100) by about 1%. These values haven't been checked against measurements.", "k_mesh": "2×2", "reaction": "HCl(g) → HCl(surface, split or whole)", "mean_from_the_starting_surface_eV": {"RPA": -0.18, "RPA+rSE": -0.37}}, "run_times": ["r²SCAN+rVV10 relaxation of the starting surface in our DFT code, with other functionals' single points (84 atoms): 1,181 s on 16 vCPUs (AMD EPYC).", "r²SCAN+rVV10 relaxations of a gas in our DFT code, with other functionals' single points, 4 runs (2 to 4 atoms): 227 to 582 s each on 8 vCPUs (AMD EPYC).", "relaxations with the treatment undone, on the learned potential PET-MAD-S (1.6): 28 s on 16 vCPUs (AMD EPYC 9755).", "r²SCAN+rVV10 relaxations of the surfaces that products leave behind, in our DFT code, with other functionals' single points, 3 runs (82 to 86 atoms): 1,580 to 4,761 s each on 16 vCPUs (AMD EPYC, Intel Xeon).", "HSE06 single points in our DFT code, from r²SCAN+rVV10's states, 3 runs (84 to 90 atoms): 73 to 153 s each on one H100.", "a look for atoms to remove, on the learned potential PET-MAD-S (1.6): 17 s on 16 vCPUs (Intel Xeon).", "basin hopping on the learned potentials PET-MAD-XS and PET-MAD-S (1.6), 2 runs (90 atoms): 962 to 1,869 s each on 16 vCPUs (Intel Xeon).", "random changes to structures, with no calculation: 7 s on 4 vCPUs (AMD EPYC).", "relaxations with a learned potential, and not DFT, 3 runs (90 atoms): 1 to 19 s each on one shared H100.", "r²SCAN+rVV10 relaxations of a coverage's candidates in our DFT code, with other functionals' single points (90 atoms): 3,487 s on 16 vCPUs (AMD EPYC).", "the RPA on PBEsol's orbitals, in our DFT code, 5 runs (2 to 90 atoms): 12 to 1,971 s each on one H100."]}